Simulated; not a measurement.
{"material": "Pm-3m BaMoO₃(111) on P6₃/mmc V₂GaC(0001)", "family": "joints between two conductors", "design": {"substrate": "V2GaC", "film": "BaMoO3", "fit": 1}, "method": "One abrupt interface between two stoichiometric slabs in vacuum, at 0 K, with the film strained to the substrate. Indices are on the axes of each space group's standard setting. Each crystal was relaxed beforehand in r²SCAN+rVV10 in VASP. The learned potential PET-MAD ranked its faces and endings, and with D3 chose the arrangement, and but for magnetic metals and some other magnets set the film's thinning and inner displacements and each slab's far face, which DFT holds as they are. r²SCAN+rVV10 in our DFT code (PAW, 480 eV, dipole correction) relaxed up to 6 Å on each side of the interface, and the same atoms of each slab alone, for up to three pairs of endings. The values are those of the pair with the highest work of separation less the cost of its two cuts, which is the potential's less what the bare slabs gain in DFT.", "check_against_measurements": {"summary": "The works were compared with published values for 30 pairs. The 6 pairs of solid elements, whose values rest on estimated surface energies, were 0.27 J/m² off (root mean square), but the 24 of a metal on a carbide, nitride or boride, mostly measured as liquid drops and then raised by 28% (the median by which the solid metals' calculated surface energies exceed their liquids' measured surface tensions), were 1.3 J/m² too high on average, and their differences hardly beat predicting none (1.15 against 1.26 J/m²). The work functions of 41 faces, nearly all of elements, were 0.31 eV off, and 0.11 eV too low on average. Works between other compounds, and the distance, are unchecked. About a fifth of the library was added after this comparison: most of its magnets, ordered alloys and semimetals, every crystal of over 24 atoms, and those with Pr, Nd or a noble gas.", "properties": {"work of separation": {"bar": "missed, with an error in a change of 1.18 J/m², against a bar of 0.45 and 1.44 for predicting no change", "least_change_taken_as_resolved": "1.45 J/m²"}, "contact potential": {"bar": "missed, with an error in a change of 0.41 eV, against a bar of 0.30 and 0.82 for predicting no change", "least_change_taken_as_resolved": "0.45 eV"}}}, "warnings": ["Nothing tests how far the two crystals would react in time, or whether this interface could be grown. Other faces, endings or oxygen contents can give very different values."], "substrate": {"formula": "V2GaC", "space_group": "P6_3/mmc", "lattice_lengths_A": [2.912, 2.912, 12.758], "face": "(0001)", "cells_in_the_ending": 1, "outer_planes_before_relaxing": "V, C at 1.1 Å, V at 2.2 Å", "on_the_relaxed_bare_face": "each element's outermost atom lies at a depth of 0.0 Å for V, 1.0 Å for C and 4.3 Å for Ga", "bare_work_function_eV": 4.87}, "film": {"formula": "BaMoO3", "space_group": "Pm-3m", "lattice_lengths_A": [4.03, 4.03, 4.03], "face": "(111)", "cells_in_the_ending": 1, "outer_planes_before_relaxing": "Mo, BaO₃ at 1.2 Å, Mo at 2.3 Å", "on_the_relaxed_bare_face": "each element's outermost atom lies at a depth of 0.0 Å for Mo, 0.6 Å for O and 0.8 Å for Ba", "note": "The lattice lengths are the unstrained crystal's, and the bare levels the strained film's.", "bare_work_function_eV": 3.89}, "fit": "1 cell of BaMoO₃(111) on 4 of V₂GaC(0001), with [1-10] along [11-20], in 29.4 Å² and 57 atoms; the film is strained by +2.2% and +2.2% in the plane and −1.5% along its normal", "values": {"work_of_separation_J_per_m2": 3.03, "shortest_distance_across_A": 2.57, "contact_potential_eV": -0.98}, "standard_errors": {}, "definitions": {"work_of_separation_J_per_m2": "The energy to part the interface into two relaxed slabs, with the film still strained.", "shortest_distance_across_A": "The shortest distance between an atom of the substrate and one of the film.", "contact_potential_eV": "The film's work function less the substrate's, on the bare faces that join."}, "search": ["the learned potential PET-MAD, with D3's dispersion, relaxed 64 placings of 4 pairs of endings, and has a work of separation of 3.06 J/m² for this one", "V₂GaC ends, before relaxing and in one cell of its face, in V, C at 1.1 Å, V at 2.2 Å", "BaMoO₃ ends, before relaxing and in one cell of its face, in Mo, BaO₃ at 1.2 Å, Mo at 2.3 Å"], "other_endings": ["in the same DFT with V₂GaC ending in Ga, V at 2.1 Å, which ranks 0.35 J/m² behind: contact potential −0.44 eV and work of separation 2.69 J/m², with a bare work function of 4.32 eV for V₂GaC and Mo–Ga nearest across (its joined cell's furthest atom, of Ga, moved 0.89 Å)", "in the same DFT with BaMoO₃ ending in BaO₃, Mo at 1.2 Å, BaO₃ at 2.3 Å, which ranks 0.77 J/m² behind: contact potential −2.56 eV and work of separation 2.27 J/m², with a bare work function of 2.30 eV for BaMoO₃ and O–V nearest across (its joined cell's furthest atom, of Ba, moved 0.26 Å)"], "bonding": "shortest distance across 2.57 Å (Mo–V, the film's atom first); contacts within 1.17 times their covalent radii and 0.7 Å of both atoms' shortest: Mo–V 10.2 per nm² at 2.57–2.60 Å, Ba–V 3.4 per nm² at 3.22 Å", "structure": {"cell_A": [[5.824, 0.0, 0.0], [-2.912, 5.044, 0.0], [0.0, 0.0, 36.0]], "symbols": "Ga V C V Ga V C V Ga V C V Ga V C V Ga V C V Ga V C V Ga V C V Ga V C V Ba O O O Mo Ba O O O Mo Ba O O O Mo Ba O O O Mo Ba O O O Mo", "substrate_atoms": 32, "positions_from_the_learned_potential_A": [[0.0, 1.69, 6.51], [1.46, 0.84, 8.6], [-0.0, 0.0, 9.7], [-0.0, 1.68, 10.8], [1.45, 0.84, 12.89], [0.0, 1.67, 15.01], [2.91, 5.03, 16.13], [1.5, 0.85, 17.19], [-1.46, 4.21, 6.51], [-0.0, 3.37, 8.6], [-1.46, 2.52, 9.7], [-1.46, 4.21, 10.8], [-0.0, 3.36, 12.9], [-1.48, 4.2, 14.99], [4.36, 2.53, 16.11], [0.0, 3.4, 17.14], [2.91, 1.69, 6.51], [4.37, 0.84, 8.6], [2.91, 0.0, 9.7], [2.91, 1.68, 10.8], [4.37, 0.84, 12.89], [2.91, 1.69, 14.98], [2.91, 0.01, 16.05], [4.33, 0.85, 17.2], [1.46, 4.21, 6.51], [2.91, 3.37, 8.6], [1.45, 2.52, 9.7], [1.45, 4.21, 10.8], [2.91, 3.37, 12.89], [1.48, 4.2, 14.99], [1.47, 2.53, 16.11], [2.91, 3.32, 17.25], [2.9, 1.1, 29.49], [1.54, 3.66, 29.39], [-1.55, 3.67, 29.38], [-0.01, 0.99, 29.39], [2.9, 4.46, 28.53], [-0.01, 2.78, 27.31], [1.48, 0.27, 27.2], [4.34, 0.27, 27.2], [2.91, 2.74, 27.2], [2.91, 1.1, 26.05], [2.91, 4.46, 24.94], [4.37, 1.93, 24.94], [1.45, 1.94, 24.94], [-0.01, 4.45, 24.94], [-0.01, 2.77, 23.8], [2.9, 1.1, 22.68], [1.46, 3.59, 22.64], [-1.46, 3.59, 22.64], [-0.0, 1.09, 22.67], [2.91, 4.49, 21.42], [-0.01, 2.79, 20.38], [1.44, 0.27, 20.46], [4.37, 0.27, 20.46], [2.91, 2.93, 20.22], [2.9, 1.18, 19.27]], "relaxed_positions_A": [[0.0, 1.69, 6.51], [1.46, 0.84, 8.6], [-0.0, 0.0, 9.7], [-0.0, 1.68, 10.8], [1.45, 0.85, 12.88], [-0.0, 1.67, 14.97], [2.91, 5.05, 16.11], [1.49, 0.87, 17.2], [-1.46, 4.21, 6.51], [0.0, 3.37, 8.6], [-1.46, 2.52, 9.7], [-1.46, 4.21, 10.8], [-0.0, 3.37, 12.88], [-1.47, 4.22, 14.97], [4.36, 2.53, 16.07], [-0.01, 3.37, 17.11], [2.91, 1.69, 6.51], [4.37, 0.84, 8.6], [2.91, 0.0, 9.7], [2.91, 1.68, 10.8], [4.37, 0.85, 12.88], [2.91, 1.69, 14.95], [2.91, 0.01, 16.06], [4.33, 0.87, 17.19], [1.46, 4.21, 6.51], [2.91, 3.37, 8.6], [1.45, 2.52, 9.7], [1.45, 4.21, 10.8], [2.91, 3.37, 12.88], [1.47, 4.22, 14.97], [1.46, 2.53, 16.07], [2.91, 3.33, 17.2], [2.94, 1.65, 29.4], [1.57, 4.22, 29.29], [-1.51, 4.23, 29.29], [0.02, 1.55, 29.3], [2.94, 5.02, 28.44], [0.03, 3.33, 27.22], [1.51, 0.83, 27.11], [4.37, 0.83, 27.11], [2.94, 3.3, 27.11], [2.94, 1.65, 25.95], [2.94, 5.01, 24.85], [4.4, 2.49, 24.85], [1.48, 2.5, 24.85], [0.03, 5.01, 24.85], [0.03, 3.34, 23.74], [2.94, 1.66, 22.58], [1.49, 4.18, 22.57], [-1.43, 4.17, 22.57], [0.03, 1.65, 22.57], [2.93, 5.03, 21.35], [0.02, 3.36, 20.33], [1.43, 0.8, 20.3], [4.43, 0.8, 20.32], [2.94, 3.4, 20.29], [2.93, 1.66, 19.2]], "largest_force_eV_per_A": 0.063}, "run_times": ["structure search with the learned potential PET-MAD and D3 (57 atoms): 164 s on 16 vCPUs (AMD EPYC).", "r²SCAN+rVV10 relaxation of a slab in our DFT code, 7 runs (25 to 57 atoms): 33 to 383 s each on 16 vCPUs (AMD EPYC, Intel Xeon).", "r²SCAN+rVV10 single point of a slab in our DFT code, 7 runs (25 to 57 atoms): 15 to 228 s each on 16 vCPUs (AMD EPYC, Intel Xeon)."]}